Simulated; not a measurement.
{"formula": "La2ScAgO", "space_group": "P4/mmm", "property": "plasma frequency and Fermi velocity", "method": {"name": "r²SCAN", "program": "The DFT code and BoltzTraP2 26.3.1", "known_error": "In our tests on 28 metals, its plasma frequencies missed the measured ones by 13% in the median and were mostly too high, most of all in the magnets Fe and FeSn, at 1.7 and 2.6 times the measured."}, "notes": ["BoltzTraP2 interpolated the bands from 180 irreducible k-points. The sums over the Fermi surface are at 300 K, without spin–orbit coupling. The plasma frequency is Drude's, unscreened. All electrons are taken to have one mean free path λ, which isn't calculated. Correlations that make electrons heavier are left out.", "These are the figures of the magnetic order that is given, and can change much with that order."], "caution": "The crystal's structure or ground state is in some doubt; see the notes after the results.", "values": {"plasma_frequency_eV": 3.55, "rms_fermi_velocity_1e5_m_per_s": 3.56, "resistivity_times_mean_free_path_1e-16_ohm_m2": 15.3, "lowest_plasma_frequency_eV": 3.0, "highest_plasma_frequency_eV": 3.79, "resistivity_times_mean_free_path_along_best_axis_1e-16_ohm_m2": 13.2, "resistivity_times_mean_free_path_along_worst_axis_1e-16_ohm_m2": 22.0, "spin_polarisation_of_current_percent": -7}, "structure": {"cell": {"a": 5.278, "c": 4.173}, "sites": [["La", "2e", 0, 0.5, 0.5], ["Sc", "1a", 0, 0, 0], ["Ag", "1c", 0.5, 0.5, 0], ["O", "1b", 0, 0, 0.5]], "relaxed_in": "r²SCAN", "starting_structure": "a calculated one from the Alexandria database"}, "ground_state": {"method": "r²SCAN", "program": "dft", "energy_above_hull_meV_per_atom": 91, "magnetic_order": "ferromagnetic", "kind_of_order_is_decided_in_this_method": false}, "notes_on_the_results": {"notes": ["The plasma frequency is 3.79 eV in the ab plane and 3.00 along c, with a root mean square of 3.55.", "The resistivity times λ is 13.2 × 10⁻¹⁶ Ω m² in the ab plane and 22.0 along c, with a harmonic mean of 15.3.", "The mean plasma frequency is 2.42 eV for the majority spin and 2.59 eV for the minority spin, which add in squares. In these sums the two spins have 0.56 and 0.33 states per eV and atom, with root-mean-square velocities of 3.07 and 4.28 × 10⁵ m/s. With one relaxation time, the current's spin polarisation is 7%, in favour of the minority spin.", "The remaining notes are on the crystal's structure and ground state.", "The magnetic order is undecided, since the lowest states are too close to rank with confidence. DFT often gives a metal weak moments that the real one lacks, so this one's may not be real."]}, "run_times": {"this_property": ["r²SCAN single point with band energies (5 atoms, 768 k-points, bands at 80 k-points, spin-polarised): 21 s on 4 vCPUs (AMD EPYC).", "r²SCAN single point with band energies, 2 runs (5 atoms, 768 k-points, spin-polarised): 11 s (bands at 180 k-points) and 20 s (bands at 320 k-points) on 16 vCPUs (AMD EPYC).", "BoltzTraP2, band interpolation and Boltzmann transport, 2 runs (5 atoms, 8 bands): 5 s (80 irreducible k-points) and 6 s (180 irreducible k-points) on 4 vCPUs (AMD EPYC).", "Together these used 10 vCPU-minutes."]}}